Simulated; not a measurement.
{"formula": "Ag3SbTe4", "space_group": "C2/m", "property": "surface energy and work function", "of": {"face": "(1 0 0)", "terminations": ["Ag2Te2, with AgSbTe2 at 2.94 Å beneath it as cut", "AgSbTe2, with Ag2Te2 at 2.94 Å beneath it as cut"]}, "method": {"name": "r²SCAN+rVV10 on a slab", "program": "dft", "known_error": "In our r²SCAN tests, work functions were 0.2 eV too low on average and up to 0.7 (37 faces of 16 crystals), and five elements' mean surface energies within 21% of measurement; compounds' are untested."}, "notes": ["The surface stress is rough: in our test on one face of a metal, it went from 0.8 to 1.9 N/m with the mesh and the thickness.", "The cut breaks 8.4 Ag–Te (2.89 to 2.94 Å) and 2.8 Sb–Te (3.01 Å) bonds per nm², for the two new faces together.", "The slab's two sides differ, so its energy and stress are their means, and any pair of numbers is in the order of the terminations.", "The slab is bare and stoichiometric. A learned potential (PET-OMat) chose its cut and starting positions, from which r²SCAN+rVV10 relaxed it, with its middle held. A reconstruction may have been missed, and no other thickness was tried.", "The values leave out spin–orbit coupling."], "caution": "The crystal's structure or ground state is in some doubt; see the notes after the results.", "structure": {"cell": {"a": 11.75, "b": 8.359, "c": 4.264, "beta": 90.61}, "sites": [["Ag", "2a", 0, 0, 0], ["Ag", "4f", 0.25, 0.25, 0.5], ["Sb", "2b", 0, 0.5, 0], ["Te", "4h", 0, 0.2413, 0.5], ["Te", "4i", 0.2449, 0, 0.9336]], "relaxed_in": "r²SCAN+rVV10", "starting_structure": "a calculated one from the Alexandria database", "slab": {"atoms": 24, "thickness_A": 17.6, "surface_cell": {"a": 4.26, "b": 8.36, "gamma": 90.0}}}, "values": {"mean_surface_energy_J_per_m2": 0.46, "work_function_eV": [4.98, 4.82], "mean_tensile_surface_stress_averaged_over_directions_N_per_m": 1.0, "outer_atoms_move_out_from_slab_middle_A": [{"Te": 0.01, "Ag": -0.12}, {"Ag": -0.06, "Sb": -0.07, "Te": 0.06}]}, "ground_state": {"method": "r²SCAN+rVV10", "program": "dft", "energy_above_hull_meV_per_atom": 22, "magnetic_order": "none"}, "notes_on_the_results": {"notes": ["The remaining notes are on the crystal's structure and ground state.", "Learned potentials relaxed some other structures of this formula and put them higher, and DFT didn't calculate them, so one may still be lower."]}, "run_times": {"this_property": ["The learned potential PET-OMat, first guess at the structure, which DFT may not use (8 atoms): 9 s on 4 vCPUs (Intel Xeon).", "The learned potential PET-OMat, screening and relaxations of candidate slabs, 3 runs (at most 112 atoms): from 95 s (1 face) to 5.7 min (13 faces) on 16 vCPUs (AMD EPYC), summing to 10 min.", "r²SCAN+rVV10 relaxation in a fixed cell (32 atoms, 25 k-points, cell with vacuum, 6 steps): 5 s on one H100 GPU.", "r²SCAN+rVV10 single point, 2 runs: 38 s (32 atoms, 49 k-points, cell with vacuum) and 77 s (16 atoms, 490 k-points) on 16 vCPUs (Intel Xeon).", "r²SCAN+rVV10 single point, 2 runs (8 atoms): 65 s (1,078 k-points) and 5.8 min (1,092 k-points) on 4 vCPUs (AMD EPYC).", "r²SCAN+rVV10 relaxation in a fixed cell, 2 runs (cell with vacuum): 59 s (24 atoms, 45 k-points, 5 steps) and 1.7 min (32 atoms, 25 k-points, 9 steps) on 16 vCPUs (AMD EPYC).", "r²SCAN+rVV10 single point, 2 runs (cell with vacuum): 55 s (24 atoms, 91 k-points) and 63 s (32 atoms, 49 k-points) on 16 vCPUs (AMD EPYC).", "Together these used 4.9 vCPU-hours and 5 s of an H100.", "These runs were for 3 cuts of its faces together."]}}